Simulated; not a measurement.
{"formula": "Nb3VW4", "space_group": "P4/mmm", "property": "orbital make-up of the electronic states", "method": {"name": "r²SCAN, with Löwdin's projections of the states", "program": "our DFT code", "known_error": "In our tests on 61 crystals, our DFT code and VASP agreed within 0.05 eV on a centre and 1 point on a share nine times in ten, but another choice of orbitals often changes a share by 10 to 60% of itself, and typically moves a centre by 0.1 eV, or by 0.3 for an early metal's d and 0.7 for a metal's p."}, "notes": ["Our DFT code projects the states on free atoms' orbitals, made orthogonal by Löwdin's method, and our own script averages over energy, so counts and shares are approximate.", "A shell's centre is the mean energy of the middle 80% of its filled states, over all its element's atoms, and its marks are the means around their 10% and 90% points. Its count includes its share of the bonds, so a formally empty shell has one too.", "Energies are from the Fermi level, and states are counted down to −17 eV. A shell may have gaps between its marks, so its centre is a mean and needn't be a level. Weight in a distant band can pull a mark far out, and the centre too.", "Densities of states are of both spins, and are converged to about 5%, except beside narrow peaks and in dips. Those at the Fermi level are averaged over about 0.1 eV, so beside a steep edge they take in its tail.", "The rest of the states lies in shells that aren't named, such as most elements' outer s, or in no orbital, as between the atoms. Most metals' empty p shells aren't projected on, so their neighbours' counts and shares take in part of that weight.", "These states are calculated without spin–orbit coupling, which would split W 5d."], "values": {"filled_shells": {"Nb 4d": {"electrons_per_atom": 4.3, "centre_eV": -2.17, "lower_mark_eV": -4.2, "upper_mark_eV": -0.5}, "V 3d": {"electrons_per_atom": 3.9, "centre_eV": -1.51, "lower_mark_eV": -3.5, "upper_mark_eV": -0.3}, "W 5d": {"electrons_per_atom": 5.0, "centre_eV": -2.04, "lower_mark_eV": -3.9, "upper_mark_eV": -0.5}}, "states_at_the_fermi_level_per_eV_per_atom": 0.65, "mean_states_per_eV_per_atom_in_ranges_from_the_fermi_level": {"−1.5 to 0 eV": 1.3, "−0.3 to 0 eV": 0.95, "0 to 0.3 eV": 0.51, "0 to 1.5 eV": 0.45}, "shares_at_the_fermi_level_percent": {"W 5d": 43, "Nb 4d": 25, "V 3d": 16, "the rest": 17}, "states_at_the_fermi_level_per_eV_per_atom_of_its_element": {"Nb 4d": 0.43, "V 3d": 0.81, "W 5d": 0.56}}, "structure": {"cell": {"a": 3.191, "c": 12.749}, "sites": [["Nb", "1a", 0, 0, 0], ["Nb", "2g", 0, 0, 0.2547], ["V", "1b", 0, 0, 0.5], ["W", "2h", 0.5, 0.5, 0.1279], ["W", "2h", 0.5, 0.5, 0.3829]], "relaxed_in": "r²SCAN", "starting_structure": "a calculated one from the Alexandria database"}, "ground_state": {"method": "r²SCAN", "program": "our DFT code", "energy_above_hull_meV_per_atom": 49, "magnetic_order": "none"}, "notes_on_the_results": {"notes": ["Within 1.5 eV of the Fermi level the density of states, per eV and atom and averaged over about 0.1 eV, is highest (1.75) at −0.75 eV. It stays above half of that from −2.38 to −0.08 eV, which reaches beyond those 1.5 eV. Within 1.5 eV of the Fermi level it is lowest (0.34) at +0.60 eV."]}, "run_times": {"this_property": ["Our DFT code, r²SCAN single point with density of states (8 atoms, 363 k-points, 2,646-point k-mesh for the density of states): 15 s on 16 vCPUs (AMD EPYC)."]}}